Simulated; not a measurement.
{"formula": "MnRhIr6", "space_group": "P4/mmm", "property": "orbital make-up of the electronic states", "method": {"name": "r²SCAN, with Löwdin's projections of the states", "program": "our DFT code", "known_error": "In our tests on 61 crystals, our DFT code and VASP agreed within 0.05 eV on a centre and 1 point on a share nine times in ten, but another choice of orbitals often changes a share by 10 to 60% of itself, and typically moves a centre by 0.1 eV, or by 0.3 for an early metal's d and 0.7 for a metal's p."}, "notes": ["Our DFT code projects the states on free atoms' orbitals, made orthogonal by Löwdin's method, and our own script averages over energy, so counts and shares are approximate.", "A shell's centre is the mean energy of the middle 80% of its filled states, over all its element's atoms, and its marks are the means around their 10% and 90% points. Its count includes its share of the bonds, so a formally empty shell has one too.", "Energies are from the Fermi level, and states are counted down to −12 eV. A shell may have gaps between its marks, so its centre is a mean and needn't be a level. Weight in a distant band can pull a mark far out, and the centre too.", "Densities of states are of both spins, and are converged to about 5%, except beside narrow peaks and in dips. Those at the Fermi level are averaged over about 0.1 eV, so beside a steep edge they take in its tail.", "The rest of the states lies in shells that aren't named, such as most elements' outer s, or in no orbital, as between the atoms. Most metals' empty p shells aren't projected on, so their neighbours' counts and shares take in part of that weight.", "These states are calculated without spin–orbit coupling, which would split Ir 5d.", "The remaining notes are on the crystal's structure and ground state.", "r²SCAN can give a metal moments that are too large, or that the real one lacks, and can choose the wrong order."], "values": {"filled_shells": {"Mn 3d": {"electrons_per_atom": 5.6, "centre_eV": -3.09, "lower_mark_eV": -5.6, "upper_mark_eV": -1.0}, "Rh 4d": {"electrons_per_atom": 8.1, "centre_eV": -3.68, "lower_mark_eV": -6.6, "upper_mark_eV": -1.0}, "Ir 5d": {"electrons_per_atom": 7.9, "centre_eV": -3.76, "lower_mark_eV": -6.6, "upper_mark_eV": -0.9}}, "states_at_the_fermi_level_per_eV_per_atom": 1.0, "mean_states_per_eV_per_atom_in_ranges_from_the_fermi_level": {"−1.5 to 0 eV": 0.95, "−0.3 to 0 eV": 0.84, "0 to 0.3 eV": 1.23, "0 to 1.5 eV": 0.93}, "shares_at_the_fermi_level_percent": {"Ir 5d": 72, "Rh 4d": 14, "Mn 3d": 9, "the rest": 5}, "states_at_the_fermi_level_per_eV_per_atom_of_its_element": {"Mn 3d": 0.7, "Rh 4d": 1.1, "Ir 5d": 0.96}}, "structure": {"cell": {"a": 3.826, "c": 7.654}, "sites": [["Mn", "1a", 0, 0, 0], ["Rh", "1b", 0, 0, 0.5], ["Ir", "1c", 0.5, 0.5, 0], ["Ir", "1d", 0.5, 0.5, 0.5], ["Ir", "4i", 0, 0.5, 0.2496]], "relaxed_in": "r²SCAN", "starting_structure": "a calculated one from the Alexandria database"}, "ground_state": {"method": "r²SCAN", "program": "our DFT code", "energy_above_hull_meV_per_atom": 30, "magnetic_order": "antiferromagnetic"}, "notes_on_the_results": {"notes": ["Within 1.5 eV of the Fermi level the density of states, per eV and atom and averaged over about 0.1 eV, is highest (1.27) at +0.20 eV. Within 1.5 eV of the Fermi level it is lowest (0.70) at the upper end of that range."]}, "run_times": {"this_property": ["Our DFT code, r²SCAN single point with density of states (16 atoms, 243 k-points, 1,445-point k-mesh for the density of states, spin-polarised): 43 s on 16 vCPUs (AMD EPYC)."]}}